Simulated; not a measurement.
{"formula": "NaLi2AsO4", "space_group": "Pmn2_1", "property": "refractive index and optical absorption", "method": {"name": "r²SCAN by independent particles, moved to HSE06's gap, without excitons, local fields, phonons or spin–orbit coupling", "program": "dft", "known_error": "In our tests on 54 crystals with direct gaps over 1.2 eV, it missed the refractive index measured below the gap by 3% on average, while Abbe numbers were about a quarter too high, and absorption near the edge was often only half the measured."}, "notes": ["The onsets share the error of HSE06's gap. In our tests on 19 crystals other than halides to which it gave over 6 eV, HSE06 missed the measured gap, mostly an edge of absorption, by 0.65 eV on average, and was usually too narrow.", "The remaining notes are on the crystal's structure and ground state.", "The gap in r²SCAN is typically 20 to 30% too narrow, by our tests."], "structure": {"cell": {"a": 6.999, "b": 5.174, "c": 5.025}, "sites": [["Na", "2a", 0, 0.2149, 0], ["Li", "4b", 0.2497, 0.3209, 0.4847], ["As", "2a", 0, 0.8105, 0.4751], ["O", "2a", 0, 0.1332, 0.5384], ["O", "2a", 0, 0.7691, 0.1399], ["O", "4b", 0.1977, 0.6722, 0.6044]], "relaxed_in": "r²SCAN", "starting_structure": "a calculated one from the Materials Project"}, "values": {"refractive_index_at_long_wavelengths": 1.61, "electronic_permittivity": 2.6, "refractive_index_at_589_nm": 1.63, "refractive_index_at_589_nm_by_polarisation": {"along a": 1.62, "along b": 1.63, "along c": 1.63}, "birefringence_at_long_wavelengths": 0.01, "birefringence_at_589_nm": 0.011, "abbe_number": 58, "onset_of_direct_absorption_at_1_per_μm_eV": 6.55, "onset_above_band_gap_eV": 0.39, "onset_of_direct_absorption_at_10_per_μm_eV": 6.93, "direct_absorption_at_589_nm_per_μm": 0, "efficiency_of_an_ideal_solar_cell_0.5_μm_thick_by_direct_absorption_percent": 0.0}, "ground_state": {"method": "r²SCAN", "program": "dft", "energy_above_hull_meV_per_atom": 0, "magnetic_order": "none"}, "notes_on_the_results": {"notes": ["Every transition is moved up by 1.22 eV, which makes the least direct gap 6.29 eV, as in HSE06. The band gap in HSE06 is 6.16 eV, and without phonons nothing is absorbed between the two.", "The transition across r²SCAN's least direct gap, at Γ, is forbidden or nearly so: its Kane energy 2|p|²/m is under 0.01 eV. The first transition at that point whose mean Kane energy is 1 eV or more lies 0.17 eV higher.", "Some polarisation reaches 1 per μm at 6.50 eV, and at 6.71 eV all of them do, a spread of 0.21 eV. By axis, it is first reached at 6.71 eV along a, 6.50 eV along b and 6.50 eV along c.", "Up to 13 eV, the mean ε₂, smoothed, has peaks of 2.4 at 9.0 eV, 2.4 at 10.8 eV and 3.3 at 12.0 eV."]}, "run_times": {"this_property": ["HSE06 single point with band energies (16 atoms, 36 k-points, bands at 8 k-points): 27 s on 16 vCPUs (AMD EPYC).", "r²SCAN single point with independent-particle optics, 2 runs (16 atoms, 96 k-points): 22 s (1 k-point for the optics, 29 empty bands) and 2.0 min (43 empty bands) on 4 vCPUs (AMD EPYC).", "Together these used 17 vCPU-minutes."]}}